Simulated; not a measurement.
{"formula": "C13H22B2N2Zn", "space_group": "P-1", "property": "relaxed structure and formation energy", "method": {"name": "r²SCAN+rVV10", "program": "dft", "known_error": "On molecular and organic crystals with hydrogen in our tests, none with a Hubbard U, it put 14 formation energies 0.1 eV per atom below their measured enthalpies, and made volumes 5% too small, on average. Its competing phases and elements may have used one too. Put on one zero, their energies agreed within 0.13 meV per atom in nine of ten, but about one magnetic run in fifty ended in another state."}, "notes": ["The hull is built from a list of measured and predicted phases of these elements, in the same method. Most of those were relaxed by a learned potential and then loosely by DFT, which in a few left the potential's cell as it was.", "The formation energy leaves out zero-point energy, which matters with so much hydrogen.", "An organic compound can lie far above the hull and still keep, since its bonds change only over high barriers.", "The groups are judged by their atoms' distances, and leave out bonds to metals.", "A label such as N1 counts that element's sites, in the structure's order.", "Our list of phases has no other structure of this formula, so none was compared.", "The gap in r²SCAN+rVV10 is typically 20 to 30% too narrow, by our tests."], "values": {"formation_energy_eV_per_atom": -0.065, "energy_above_hull_meV_per_atom": 253, "cohesive_energy_eV_per_atom": 4.45, "band_gap_eV": 4.24, "gap_is_direct": false, "least_direct_gap_eV": 4.3, "density_g_per_cm3": 1.4, "volume_Å3_per_atom": 8.69, "magnetic_order": "none", "covalent_groups_of_non_metals_per_formula_unit": {"C13H14N2": 1, "BH4": 2}, "dimensions_of_bonding": 1, "is_polar": false, "nearest_neighbours_Å": {"H–C": 1.08, "H–B": 1.21, "N–C": 1.34, "C–C": 1.38, "H–Zn": 1.76}, "neighbours": {"N1 and N2": "2 C at 1.34 Å (118° apart) and 1 Zn at 2.06 Å", "H1, H3, H6, H8, H11, H13, H14, H15, H16, H17, H18, H20, H21 and H22": "1 C at 1.08 to 1.10 Å", "H2, H4, H7 and H19": "1 B at 1.21 to 1.22 Å", "H5, H10 and H12": "1 B at 1.23 to 1.24 Å and 1 Zn at 1.94 to 2.09 Å", "H9": "1 B at 1.26 Å and 1 Zn at 1.76 Å", "Zn": "4 H at 1.76 to 2.09 Å and 2 N at 2.06 Å (N–Zn–N 109°)", "B1 and B2": "4 H at 1.21 to 1.26 Å", "C1, C2, C8 and C10": "1 H at 1.08 Å, 1 N at 1.34 Å and 1 C at 1.38 Å (N–C–C 123°)", "C3, C4 and C11": "2 H at 1.09 to 1.10 Å (107 to 108° apart) and 2 C at 1.49 to 1.53 Å (C–C–C 110 to 112°)", "C5, C6, C7 and C9": "1 H at 1.08 Å and 2 C at 1.38 to 1.40 Å (C–C–C 120°)", "C12 and C13": "3 C at 1.39 to 1.49 Å"}, "shortest_distances_of_other_pairs_Å": {"Zn–B": 2.27}, "lowest_mixture_of_other_formulas": [{"formula": "CH4", "space_group": "I-43m", "share_of_atoms": 0.688, "formation_energy_eV_per_atom": -0.258, "structure_is_from": "the Materials Project"}, {"formula": "C", "share_of_atoms": 0.188}, {"formula": "BN", "space_group": "P6_3/mmc", "share_of_atoms": 0.1, "formation_energy_eV_per_atom": -1.409, "structure_is_from": "the Materials Project"}, {"formula": "Zn", "share_of_atoms": 0.025}], "energy_above_that_mixture_meV_per_atom": 253}, "structure": {"cell": {"a": 5.116, "b": 10.741, "c": 12.711, "alpha": 93.07, "beta": 90.66, "gamma": 94.55}, "sites": [["N", "2i", 0.2287, 0.2599, 0.1271], ["N", "2i", 0.2366, 0.256, 0.3921], ["H", "2i", 0.051, 0.0841, 0.4198], ["H", "2i", 0.1015, 0.4632, 0.8129], ["H", "2i", 0.0644, 0.0821, 0.0881], ["H", "2i", 0.139, 0.4621, 0.6525], ["H", "2i", 0.1575, 0.4612, 0.2765], ["H", "2i", 0.0892, 0.7319, 0.3399], ["H", "2i", 0.1135, 0.9825, 0.7516], ["H", "2i", 0.0956, 0.7238, 0.1325], ["H", "2i", 0.2279, 0.6132, 0.7422], ["H", "2i", 0.2406, 0.8361, 0.6666], ["H", "2i", 0.2194, 0.8827, 0.1469], ["H", "2i", 0.2456, 0.8389, 0.8271], ["H", "2i", 0.2229, 0.8893, 0.3379], ["H", "2i", 0.2484, 0.5971, 0.4738], ["H", "2i", 0.2811, 0.5836, -0.0041], ["H", "2i", 0.3293, 0.0504, 0.5766], ["H", "2i", 0.3414, 0.0503, 0.9303], ["H", "2i", 0.3864, 0.1824, 0.7569], ["H", "2i", 0.4962, 0.9436, 0.7498], ["H", "2i", 0.416, 0.4364, 0.153], ["H", "2i", 0.4489, 0.4254, 0.3767], ["H", "2i", 0.4712, 0.6627, 0.2384], ["Zn", "2i", 0.0051, 0.2747, 0.2607], ["B", "2i", 0.0727, 0.5165, 0.7325], ["B", "2i", 0.2694, 0.9027, 0.7492], ["C", "2i", 0.2066, 0.1528, 0.4473], ["C", "2i", 0.21, 0.1541, 0.0653], ["C", "2i", 0.275, 0.7863, 0.14], ["C", "2i", 0.2717, 0.792, 0.3395], ["C", "2i", 0.3627, 0.1345, 0.5334], ["C", "2i", 0.3655, 0.1368, 0.9787], ["C", "2i", 0.4035, 0.6696, 0.4935], ["C", "2i", 0.4069, 0.3516, 0.1025], ["C", "2i", 0.4259, 0.6599, 0.9817], ["C", "2i", 0.4286, 0.3431, 0.4223], ["C", "2i", 0.4262, 0.7607, 0.2403], ["C", "2i", 0.435, 0.7757, 0.4352], ["C", "2i", 0.4431, 0.7695, 0.0458]], "relaxed_in": "r²SCAN+rVV10", "before_relaxation": {"source": "a measured one from the Crystallography Open Database", "space_group": "P-1", "cell": {"a": 5.288, "b": 10.919, "c": 12.797, "alpha": 92, "beta": 90.22, "gamma": 94.75}, "sites": [["N", "2i", 0.2389, 0.2586, 0.1248], ["N", "2i", 0.2424, 0.2561, 0.3882], ["H", "2i", 0.0858, 0.093, 0.4252], ["H", "2i", 0.09, 0.476, 0.808], ["H", "2i", 0.0937, 0.0928, 0.0803], ["H", "2i", 0.107, 0.474, 0.674], ["H", "2i", 0.11, 0.454, 0.267], ["H", "2i", 0.1324, 0.7377, 0.3451], ["H", "2i", 0.132, 0.969, 0.746], ["H", "2i", 0.1339, 0.732, 0.1389], ["H", "2i", 0.188, 0.61, 0.742], ["H", "2i", 0.225, 0.842, 0.687], ["H", "2i", 0.2358, 0.8712, 0.1486], ["H", "2i", 0.24, 0.856, 0.806], ["H", "2i", 0.2408, 0.8758, 0.3418], ["H", "2i", 0.286, 0.6093, 0.4809], ["H", "2i", 0.3028, 0.6011, 0.0005], ["H", "2i", 0.3323, 0.0652, 0.5683], ["H", "2i", 0.3399, 0.0663, 0.9359], ["H", "2i", 0.4042, 0.1885, 0.7552], ["H", "2i", 0.415, 0.926, 0.749], ["H", "2i", 0.4332, 0.4196, 0.1395], ["H", "2i", 0.4491, 0.4129, 0.3799], ["H", "2i", 0.4691, 0.6763, 0.2425], ["Zn", "2i", 0.019, 0.2752, 0.2572], ["B", "2i", 0.0602, 0.518, 0.7379], ["B", "2i", 0.2568, 0.9002, 0.7494], ["C", "2i", 0.2121, 0.1539, 0.4449], ["C", "2i", 0.2156, 0.1553, 0.0635], ["C", "2i", 0.2863, 0.7878, 0.1444], ["C", "2i", 0.2872, 0.7918, 0.3429], ["C", "2i", 0.3613, 0.1363, 0.5308], ["C", "2i", 0.365, 0.1384, 0.9769], ["C", "2i", 0.4135, 0.6706, 0.4979], ["C", "2i", 0.4164, 0.3471, 0.0987], ["C", "2i", 0.4247, 0.6645, 0.9859], ["C", "2i", 0.4269, 0.3417, 0.4178], ["C", "2i", 0.4345, 0.7622, 0.2437], ["C", "2i", 0.4449, 0.7758, 0.4384], ["C", "2i", 0.447, 0.7713, 0.0494]]}}, "measured": ["The calculation began from the structure of COD 1551042 (Kadota et al., Chemical Science, 2019, doi:10.1039/C9SC00731H)."], "notes_on_the_results": {"notes": ["DFT reaches this structure both by itself and after a learned potential has taken the relaxation's first steps. No distortion of lower symmetry was looked for, except any that an order of spins or orbitals brings, so the crystal may be unstable against one.", "Its volume ends 6% smaller than in the measured structure from which it began. The calculation leaves out thermal and zero-point expansion.", "The strongest bonds, judged by their lengths, form chains, and the shortest contact between those is H–H at 2.30 Å. Between atoms other than H it is C–C at 3.38 Å.", "The formation energy is relative to N₂ molecules, H₂ molecules, hcp Zn, α-rhombohedral B and graphite.", "No moments survive from a start with parallel spins.", "The band gap is indirect, from the zone-boundary point k = (0.5, 0, 0) to Γ. The least direct gap lies at Γ. Here k is in the reciprocal axes of the conventional cell."]}, "run_times": {"relaxation_and_ground_state": ["The learned potential PET-MAD, first guess at the structure, which DFT may not use (80 atoms): 38 s on 4 vCPUs (Intel Xeon).", "r²SCAN+rVV10 single point, 2 runs (80 atoms, 16 k-points, spin-polarised): 23 to 24 s each on 16 vCPUs (AMD EPYC).", "r²SCAN+rVV10 relaxation, 5 runs (80 atoms): from 14 s (16 k-points, 2 steps) to 51 s (16 k-points, 14 steps) on 16 vCPUs (AMD EPYC), summing to 2.5 min.", "r²SCAN+rVV10 single point with band energies, 2 runs (80 atoms, 16 k-points): 21 s (bands at 45 k-points) and 32 s (bands at 60 k-points) on 16 vCPUs (AMD EPYC).", "Together these used 68 vCPU-minutes."]}}